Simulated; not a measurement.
{"material": "amorphous Hf₀.₇Ga₀.₃O₁.₈₅ on GaN", "family": "amorphous insulators on GaN and silicon carbide", "design": {"channel": "GaN", "host": "Hf", "guest": "Ga", "share": 0.3, "nitrogen": 0}, "what": "one cell of amorphous Hf₀.₇Ga₀.₃O₁.₈₅", "formula": "Ga12Hf28O74", "method": "Quenched from the melt with the learned potential PET-MAD, which also gave the vibrations, and relaxed with its cell in r²SCAN (our DFT code). The gap with vibrations is from one snapshot, so its difference from the gap at rest is noisy. A gap is at Γ. It passes over one filled level for every 20 anions, and up to as many empty ones that are spread over fewer than ten atoms. The optical permittivity is from r²SCAN in VASP.", "check_against_measurements": {"summary": "Barriers for holes were compared with 18 photoemission values from three groups, mostly of simple oxides on GaN. A change of insulator within one group's values was 0.63 eV off, against 1.03 eV for predicting no change, but among the metal oxides alone it was hardly better than predicting no change. Barriers for electrons failed the same check (1.6 eV off, no better than no change), and oxynitrides, the interface's own dipole and the other properties are unchecked.", "properties": {"barrier for holes": {"bar": "missed, with an error in a change of 0.63 eV, where 0.5 was allowed and predicting no change gives 1.03", "least_change_taken_as_resolved": "0.65 eV"}}, "failed": {"barrier for electrons": "an error in a change of 1.63 eV, against a bar of 0.50 and 1.60 for predicting no change"}}, "known_limit": "Against 12 measured cases on GaN and SiC, ten of this method's conduction edges were within about 0.8 eV, as often high as low. MgO's was about 3 eV too low, and that of an oxide of Al and Ti 1.5 eV too high. So a change in the barrier for electrons between insulators was no better than predicting none.", "caveats": ["By our own rule, a cell is partly crystallised if its cations' strongest Bragg peak is over half a perfect crystal's. Glassy ones have 0.15 to 0.4 of it, and some lie between.", "The hybrid's gaps of these glasses can miss those of real films by about 2 eV either way. Silica's is 9.9 eV against a measured 8.9 (Afanas'ev and Stesmans, 2000), and MgO's barriers on GaN are 2.3 eV for holes and 0.1 for electrons, against a measured 1.2 and 2.8 (Supardan and colleagues, 2019)."], "quench_ps": 14.1, "partly_crystallised": false, "density_g_cm3": 7.229, "optical_permittivity_zz": 3.692, "gap_ev": {"r2scan": 4.207, "hse06": 5.282, "dielectric_dependent_pbe0": 6.229, "dielectric_dependent_pbe0_with_vibrations": 5.775}, "cations": {"Ga": {"anions_around": 4.25, "median_bond_angstrom": 1.868}, "Hf": {"anions_around": 6.107, "median_bond_angstrom": 2.1}}, "largest_force_left_ev_angstrom": 0.018, "structure_from_learned_potential": {"lattice_angstrom": [[11.748, 0.0, 0.0], [0.0, 11.748, 0.0], [0.0, 0.0, 11.748]], "sites_fractional": [["O", 0.6699, 0.7688, 0.9722], ["O", 0.6395, 0.8374, 0.7324], ["O", 0.4685, 0.7932, 0.4346], ["Hf", 0.7466, 0.8695, 0.1118], ["Ga", 0.0865, 0.2488, 0.9476], ["O", 0.2162, 0.4173, 0.2037], ["O", 0.5686, 0.9592, 0.0433], ["Hf", 0.2205, 0.152, 0.423], ["Hf", 0.2123, 0.0591, 0.157], ["O", 0.7351, 0.2352, 0.6378], ["Ga", 0.3123, 0.5654, 0.601], ["O", 0.56, 0.0257, 0.5884], ["O", 0.3858, 0.7591, 0.8893], ["Ga", 0.2397, 0.725, 0.2081], ["Hf", 0.8276, 0.3794, 0.7329], ["Ga", 0.5683, 0.6944, 0.0587], ["Hf", 0.3048, 0.842, 0.4699], ["O", 0.548, 0.0509, 0.356], ["Hf", 0.0379, 0.7539, 0.0489], ["O", 0.436, 0.7693, 0.1083], ["O", 0.2439, 0.9833, 0.9829], ["O", 0.1613, 0.2533, 0.5571], ["Hf", 0.5917, 0.5391, 0.5394], ["Hf", 0.079, 0.3218, 0.1912], ["O", 0.1323, 0.3207, 0.8177], ["O", 0.4031, 0.8526, 0.6213], ["O", 0.9695, 0.0282, 0.7562], ["Ga", 0.6942, 0.0844, 0.6453], ["O", 0.5404, 0.5579, 0.1276], ["Hf", 0.4827, 0.7241, 0.2838], ["O", 0.0137, 0.0937, 0.5409], ["O", 0.7467, 0.4541, 0.5941], ["O", 0.9941, 0.3801, 0.6461], ["O", 0.32, 0.8258, 0.2939], ["O", 0.3831, 0.0171, 0.1448], ["Hf", 0.7702, 0.2637, 0.158], ["Hf", 0.0645, 0.3911, 0.4888], ["O", 0.7561, 0.432, 0.1116], ["O", 0.0171, 0.838, 0.9015], ["O", 0.9261, 0.7477, 0.3956], ["O", 0.9027, 0.818, 0.1592], ["O", 0.0229, 0.1024, 0.9515], ["O", 0.0273, 0.5548, 0.426], ["Hf", 0.9467, 0.1483, 0.3788], ["O", 0.7103, 0.9962, 0.2176], ["O", 0.182, 0.1032, 0.7578], ["O", 0.4786, 0.3954, 0.2735], ["O", 0.0433, 0.6327, 0.6714], ["O", 0.1032, 0.0502, 0.3144], ["O", 0.8947, 0.9806, 0.3542], ["Hf", 0.6505, 0.4914, 0.2481], ["Hf", 0.8564, 0.1025, 0.8904], ["O", 0.4106, 0.4871, 0.5107], ["O", 0.4593, 0.9553, 0.8519], ["Hf", 0.1209, 0.9875, 0.8588], ["O", 0.7678, 0.1497, 0.4046], ["O", 0.1655, 0.2069, 0.0809], ["O", 0.2831, 0.1658, 0.2704], ["O", 0.2387, 0.693, 0.5354], ["Ga", 0.463, 0.0819, 0.4822], ["Hf", 0.3671, 0.4716, 0.1665], ["O", 0.6791, 0.8523, 0.42], ["Ga", 0.3611, 0.8574, 0.7655], ["O", 0.5022, 0.6488, 0.6288], ["O", 0.6345, 0.761, 0.1989], ["O", 0.0019, 0.3564, 0.0285], ["O", 0.5817, 0.3662, 0.4889], ["O", 0.3845, 0.2209, 0.4687], ["O", 0.7528, 0.4207, 0.8744], ["O", 0.7066, 0.0633, 0.8003], ["O", 0.344, 0.6135, 0.2545], ["O", 0.3142, 0.0143, 0.4782], ["Hf", 0.7415, 0.3067, 0.4812], ["Hf", 0.8778, 0.4666, 0.9841], ["Hf", 0.0614, 0.1957, 0.688], ["Hf", 0.5494, 0.0647, 0.1882], ["O", 0.1102, 0.6327, 0.8822], ["O", 0.5689, 0.5917, 0.369], ["Ga", 0.9371, 0.9702, 0.6124], ["Hf", 0.5765, 0.8057, 0.5816], ["O", 0.1069, 0.9085, 0.1456], ["Ga", 0.7307, 0.996, 0.3889], ["O", 0.9706, 0.4402, 0.2395], ["Ga", 0.4413, 0.358, 0.4237], ["O", 0.9107, 0.2349, 0.7863], ["O", 0.7221, 0.3544, 0.3109], ["O", 0.1791, 0.4751, 0.5868], ["Ga", 0.0661, 0.7547, 0.77], ["Hf", 0.6361, 0.923, 0.872], ["O", 0.9394, 0.6102, 0.0722], ["Hf", 0.1045, 0.4851, 0.7495], ["O", 0.7898, 0.9554, 0.9688], ["O", 0.7894, 0.9858, 0.5689], ["O", 0.0, 0.829, 0.629], ["O", 0.946, 0.4839, 0.8268], ["O", 0.2788, 0.558, 0.7576], ["O", 0.7809, 0.6024, 0.3018], ["O", 0.1287, 0.8438, 0.4278], ["Hf", 0.0218, 0.8848, 0.2962], ["O", 0.3432, 0.5039, 0.0032], ["O", 0.6095, 0.211, 0.1524], ["O", 0.6993, 0.6769, 0.5404], ["Hf", 0.9504, 0.598, 0.2674], ["Hf", 0.3993, 0.9078, 0.0094], ["Ga", 0.7688, 0.7251, 0.4093], ["O", 0.2102, 0.7201, 0.0548], ["O", 0.0956, 0.2703, 0.3582], ["O", 0.9122, 0.3066, 0.4594], ["Hf", 0.2809, 0.628, 0.915], ["O", 0.2008, 0.8518, 0.7708], ["O", 0.8041, 0.2107, 0.0039], ["O", 0.0849, 0.7069, 0.2363], ["O", 0.926, 0.2089, 0.2183], ["Hf", 0.0605, 0.7045, 0.5152]]}, "structure_after_r2scan": {"lattice_angstrom": [[11.507, -0.09, -0.019], [-0.09, 11.781, -0.053], [-0.019, -0.053, 11.892]], "sites_fractional": [["O", 0.6719, 0.7702, 0.9737], ["O", 0.6221, 0.8307, 0.7371], ["O", 0.4805, 0.7897, 0.4453], ["Hf", 0.75, 0.8725, 0.1066], ["Ga", 0.0875, 0.2516, 0.9492], ["O", 0.2198, 0.4159, 0.2112], ["O", 0.5617, 0.9566, 0.04], ["Hf", 0.2266, 0.1527, 0.4166], ["Hf", 0.2095, 0.0609, 0.1516], ["O", 0.7292, 0.2384, 0.6348], ["Ga", 0.3238, 0.5632, 0.6065], ["O", 0.5625, 0.0304, 0.5762], ["O", 0.3983, 0.7514, 0.8889], ["Ga", 0.2509, 0.7311, 0.2043], ["Hf", 0.8238, 0.382, 0.7346], ["Ga", 0.5703, 0.6949, 0.0615], ["Hf", 0.3119, 0.8393, 0.4765], ["O", 0.5498, 0.046, 0.3449], ["Hf", 0.04, 0.755, 0.0481], ["O", 0.4388, 0.769, 0.1132], ["O", 0.2376, 0.991, 0.9825], ["O", 0.155, 0.2429, 0.5536], ["Hf", 0.5853, 0.5463, 0.5402], ["Hf", 0.0784, 0.3221, 0.1928], ["O", 0.1315, 0.3154, 0.8171], ["O", 0.4141, 0.8554, 0.6226], ["O", 0.9606, 0.0235, 0.7608], ["Ga", 0.6953, 0.0889, 0.6475], ["O", 0.5477, 0.5557, 0.123], ["Hf", 0.4912, 0.7273, 0.2901], ["O", 0.9864, 0.0892, 0.5496], ["O", 0.7476, 0.458, 0.5952], ["O", 0.9946, 0.3776, 0.6449], ["O", 0.3296, 0.8223, 0.3042], ["O", 0.3754, 0.0047, 0.1456], ["Hf", 0.7674, 0.2592, 0.1566], ["Hf", 0.0698, 0.3907, 0.4899], ["O", 0.7583, 0.4264, 0.1132], ["O", 0.0138, 0.84, 0.9033], ["O", 0.9292, 0.7472, 0.3961], ["O", 0.9054, 0.822, 0.1564], ["O", 0.0239, 0.1051, 0.9469], ["O", 0.0353, 0.5552, 0.428], ["Hf", 0.9467, 0.1484, 0.384], ["O", 0.7126, 0.0097, 0.2016], ["O", 0.1779, 0.0958, 0.7477], ["O", 0.4858, 0.3955, 0.2659], ["O", 0.0465, 0.6289, 0.6761], ["O", 0.103, 0.051, 0.3257], ["O", 0.8913, 0.9822, 0.3488], ["Hf", 0.6521, 0.4865, 0.2463], ["Hf", 0.8523, 0.104, 0.8892], ["O", 0.3985, 0.4954, 0.4827], ["O", 0.451, 0.9542, 0.856], ["Hf", 0.119, 0.9864, 0.8549], ["O", 0.7647, 0.1454, 0.4178], ["O", 0.1657, 0.2112, 0.0813], ["O", 0.2895, 0.1642, 0.2649], ["O", 0.2424, 0.6933, 0.5451], ["Ga", 0.4657, 0.0853, 0.4696], ["Hf", 0.3697, 0.4734, 0.165], ["O", 0.6873, 0.8588, 0.4067], ["Ga", 0.3705, 0.8471, 0.7646], ["O", 0.4785, 0.6077, 0.6474], ["O", 0.6417, 0.7649, 0.1986], ["O", 0.0034, 0.3592, 0.03], ["O", 0.5809, 0.3772, 0.4851], ["O", 0.3916, 0.2242, 0.4604], ["O", 0.7488, 0.4233, 0.8747], ["O", 0.696, 0.0649, 0.8012], ["O", 0.3497, 0.6155, 0.25], ["O", 0.3179, 0.0137, 0.473], ["Hf", 0.7406, 0.3118, 0.4807], ["Hf", 0.8771, 0.4671, 0.9853], ["Hf", 0.0555, 0.1916, 0.686], ["Hf", 0.5415, 0.0643, 0.1772], ["O", 0.1046, 0.6399, 0.8964], ["O", 0.5748, 0.5953, 0.3646], ["Ga", 0.9254, 0.9594, 0.6216], ["Hf", 0.5992, 0.8458, 0.5746], ["O", 0.1087, 0.9133, 0.1535], ["Ga", 0.7239, 0.0024, 0.3622], ["O", 0.9724, 0.4413, 0.2399], ["Ga", 0.4408, 0.365, 0.4136], ["O", 0.9024, 0.2337, 0.7825], ["O", 0.7218, 0.3477, 0.31], ["O", 0.1878, 0.4676, 0.5919], ["Ga", 0.0648, 0.75, 0.7763], ["Hf", 0.63, 0.921, 0.8727], ["O", 0.9396, 0.6107, 0.0748], ["Hf", 0.1066, 0.4786, 0.7494], ["O", 0.7883, 0.958, 0.9651], ["O", 0.7687, 0.9584, 0.5952], ["O", 0.0003, 0.825, 0.6356], ["O", 0.9484, 0.4795, 0.8294], ["O", 0.2721, 0.5563, 0.766], ["O", 0.7856, 0.5994, 0.3038], ["O", 0.1322, 0.8422, 0.433], ["Hf", 0.0241, 0.8855, 0.3016], ["O", 0.3318, 0.5071, 0.0076], ["O", 0.6, 0.2116, 0.1442], ["O", 0.6906, 0.6922, 0.5403], ["Hf", 0.9579, 0.598, 0.2703], ["Hf", 0.3868, 0.8979, 0.008], ["Ga", 0.7668, 0.724, 0.4059], ["O", 0.2227, 0.7461, 0.0513], ["O", 0.1011, 0.2723, 0.3578], ["O", 0.9132, 0.3091, 0.4573], ["Hf", 0.2795, 0.63, 0.9168], ["O", 0.2063, 0.8447, 0.78], ["O", 0.8058, 0.213, 0.0036], ["O", 0.0919, 0.709, 0.2307], ["O", 0.9239, 0.2071, 0.2235], ["Hf", 0.0645, 0.7035, 0.5213]]}, "run_times": ["r²SCAN and HSE06 on the channel's crystal in our DFT code (4 atoms): 11 s on 16 vCPUs (Intel Xeon).", "melt, quench and vibrations of the glass with PET-MAD, 6 runs (114 atoms): 1,248 to 3,515 s each on 4 vCPUs (AMD EPYC, Intel Xeon).", "r²SCAN relaxation of the glass in our DFT code, 6 runs (114 atoms): 141 to 385 s each on 16 vCPUs (AMD EPYC).", "levels of the glass in our DFT code, once with HSE06 and twice with dielectric-dependent PBE0, 6 runs (114 atoms): 635 to 1,113 s each on 16 vCPUs (AMD EPYC, Intel Xeon).", "melt and quench of the insulator on the channel with PET-MAD, 10 runs (291 atoms): 1,010 to 2,972 s each on 16 vCPUs (AMD EPYC, Intel Xeon).", "r²SCAN relaxation of the stack in our DFT code, 10 runs (381 atoms): 409 to 801 s each on 16 vCPUs (AMD EPYC, Intel Xeon)."]}